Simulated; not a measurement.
{"formula": "Mo2Ga2C", "space_group": "P6_3/mmc", "property": "thermal expansion", "method": {"name": "the quasi-harmonic approximation to first order (Grüneisen's relation), by finite displacements in r²SCAN", "program": "The DFT code for the forces and stresses, with our own scripts for the phonons and their sums", "known_error": "In our test of r²SCAN on 24 metals, mostly elements, the mean coefficient near 300 K was typically 10% from the measured one, and nine in ten were within 27%, while along an axis r²SCAN and PBEsol differed by up to 7 × 10⁻⁶/K in seven metals, and by 17 in a layered one."}, "notes": ["The phonons are frozen waves at 4 special wavevectors, in supercells of up to 40 atoms, with the crystal pulled and pushed by up to 0.8%.", "The modes and the stiffness are kept as at 0 K, so above 300 K a real crystal's coefficient usually rises further than these do.", "The full quasi-harmonic approximation, which lets the crystal soften as it swells and here, as a simplification, takes each frequency as a straight line in the strain, is no surer than the first order.", "In our test, a finer set of wavevectors typically moved the Grüneisen parameter of a group of modes by under 0.1, but by up to 0.4, and its mean frequency by up to 6%.", "The listed modes are at the volume of 0 K, and their Grüneisen parameters are for pressure from all sides. A single mode's is less sure than a group's, above all at a low frequency.", "In a metal the axes are much less sure than their mean.", "Left out are defects, melting and other changes of phase, and any anharmonicity beyond the modes' shift with strain.", "A mean coefficient is over the directions, and at one temperature unless a range is named. The bulk moduli are Reuss's bound. Those at 0 and 300 K are the static lattice's at those temperatures' volumes, so they have only the softening that comes from swelling. The modes are grouped by frequency, and their Grüneisen parameters are weighted by heat capacity. Those, the thermal pressures and any compliances are at the volume of 0 K with zero-point motion, and the mean coefficient is the thermal pressure over three times the modulus there.", "Wavevectors q are in the reciprocal axes of the conventional cell."], "values": {"mean_linear_expansion_at_300_K_1e-6_per_K": 7.7, "expansion_by_axis_at_300_K_1e-6_per_K": {"a": 8.8, "b": 8.8, "c": 5.6}, "thermal_pressure_by_axis_at_300_K_MPa_per_K": {"a": 3.5, "b": 3.5, "c": 4.2}, "compliances_at_0_K_per_TPa": {"S11 + S12": 4.0, "S13": -1.28, "S33": 3.53}, "mean_linear_expansion_by_temperature_1e-6_per_K": {"100 K": 4.6, "200 K": 6.8, "300 K": 7.7, "400 K": 8.2, "500 K": 8.4, "700 K": 8.7, "1000 K": 8.9, "1300 K": 9.0}, "mean_linear_expansion_from_300_to_1000_K_1e-6_per_K": 8.5, "fully_quasi_harmonic_expansion_at_300_K_1e-6_per_K": 8.0, "mean_gruneisen_parameter_at_300_K": 1.46, "mean_frequency_by_third_of_the_modes_cm-1": {"lowest": 106, "middle": 196, "highest": 465}, "gruneisen_parameter_by_third_of_the_modes": {"lowest": 1.6, "middle": 1.4, "highest": 1.4}, "part_of_mean_expansion_by_third_of_the_modes_1e-6_per_K": {"lowest": 3.1, "middle": 2.7, "highest": 1.8}, "thermal_pressure_at_300_K_MPa_per_K": 3.6, "zero_point_swelling_percent_of_volume": 0.46, "volume_at_300_K_Å3_per_atom": 14.59, "density_at_300_K_g_per_cm3": 7.82, "static_bulk_modulus_GPa": 159, "bulk_modulus_at_0_K_GPa": 156, "bulk_modulus_at_300_K_GPa": 154, "heat_capacity_at_constant_pressure_at_300_K_J_per_K_mol_atoms": 21.9, "specific_heat_at_300_K_J_per_g_K": 0.319, "electrons_part_of_heat_capacity_J_per_K_mol_atoms": 0.3, "calculated_wavevectors": [{"at": "A", "percent_of_zone": 6.2, "modes_as_cm-1_and_gruneisen_parameter": [[30, 0.2], [30, 0.2], [30, 0.2], [30, 0.2], [62, 1.6], [62, 1.6], [77, 0.9], [77, 0.9], [77, 0.9], [77, 0.9], [94, 1.6], [94, 1.6], [94, 1.6], [94, 1.6], [175, 1.51], [175, 1.51], [176, 0.35], [176, 0.35], [176, 0.35], [176, 0.35], [255, 1.34], [255, 1.34], [304, 1.73], [304, 1.73], [573, 0.63], [573, 0.63], [573, 0.63], [573, 0.63], [617, 1.45], [617, 1.45]]}, {"at": "q = (1/4, 0, 1/2)", "percent_of_zone": 37.5, "modes_as_cm-1_and_gruneisen_parameter": [[71, 2.0], [71, 2.0], [80, 1.0], [80, 1.0], [91, 1.3], [91, 1.3], [119, 1.7], [119, 1.7], [129, 1.5], [129, 1.5], [138, 1.8], [138, 1.8], [161, 1.6], [161, 1.6], [195, 1.69], [195, 1.69], [198, 0.78], [198, 0.78], [231, 1.35], [231, 1.35], [259, 1.01], [259, 1.01], [287, 1.74], [287, 1.74], [561, 0.77], [561, 0.77], [603, 1.45], [603, 1.45], [633, 1.23], [633, 1.23]]}, {"at": "L", "percent_of_zone": 18.8, "modes_as_cm-1_and_gruneisen_parameter": [[81, 2.1], [81, 2.1], [83, 1.3], [83, 1.3], [129, 1.4], [129, 1.4], [136, 1.5], [136, 1.5], [157, 1.6], [157, 1.6], [175, 1.91], [175, 1.91], [196, 1.51], [196, 1.51], [199, 0.64], [199, 0.64], [202, 1.74], [202, 1.74], [247, 1.09], [247, 1.09], [258, 1.52], [258, 1.52], [278, 1.83], [278, 1.83], [541, 0.78], [541, 0.78], [569, 1.66], [569, 1.66], [650, 1.22], [650, 1.22]]}, {"at": "q = (1/4, 1/4, 1/2)", "percent_of_zone": 37.5, "modes_as_cm-1_and_gruneisen_parameter": [[100, 1.7], [100, 1.7], [103, 2.1], [103, 2.1], [124, 2.0], [124, 2.0], [135, 1.3], [135, 1.3], [152, 1.4], [152, 1.4], [183, 1.9], [183, 1.9], [186, 1.95], [186, 1.95], [195, 1.85], [195, 1.85], [225, 1.22], [225, 1.22], [230, 1.0], [230, 1.0], [271, 1.59], [271, 1.59], [275, 1.46], [275, 1.46], [559, 1.62], [559, 1.62], [599, 1.19], [599, 1.19], [623, 1.17], [623, 1.17]]}]}, "measured": ["Measured: bulk modulus 139 GPa (synchrotron X-ray diffraction in a diamond anvil cell)."], "structure": {"cell": {"a": 3.048, "c": 17.96}, "sites": [["Mo", "4f", "1/3", "2/3", 0.0652], ["Ga", "4f", "1/3", "2/3", 0.6817], ["C", "2a", 0, 0, 0]], "relaxed_in": "r²SCAN", "starting_structure": "a calculated one from the Materials Cloud three-dimensional crystals database, as copied in the data set Massive Atomic Diversity"}, "ground_state": {"method": "r²SCAN", "program": "dft", "energy_above_hull_meV_per_atom": 22, "magnetic_order": "none"}, "notes_on_the_results": {"notes": ["The wavevectors were chosen by the learned potentials PET-OMAD and PET-MAD, which give 7.9 and 6.6 × 10⁻⁶/K for the mean coefficient at 300 K, on structures that the potentials relaxed and DFT didn't. To judge by them, this set may miss the mean coefficient by 0.1 × 10⁻⁶/K, and an axis by 1.2.", "No mode at these wavevectors has a negative Grüneisen parameter.", "In DFT the crystal has no imaginary mode at the wavevectors that were calculated for these numbers, near the volume that zero-point motion gives it. The electrons are smeared by 0.25 eV, which can hide an instability that comes from states near the Fermi level. The crystal is stable throughout the zone in the learned potentials PET-OMAD, PET-MAD and PET-OMat, on structures that the potentials relaxed and DFT didn't.", "A separate calculation of its harmonic spectrum, by frozen waves, found no imaginary mode at its own wavevectors."]}, "run_times": {"this_property": ["The learned potential PET-OMAD, relaxation, and quasi-harmonic phonons in supercells (10-atom unit cell): 5.0 min on 4 vCPUs (AMD EPYC).", "The learned potential PET-MAD, relaxation, and quasi-harmonic phonons in supercells (10-atom unit cell): 5.1 min on 4 vCPUs (AMD EPYC).", "The learned potential PET-OMat, relaxation, and quasi-harmonic phonons in supercells (10-atom unit cell): 5.0 min on 4 vCPUs (AMD EPYC).", "r²SCAN single point, 14 runs (10 atoms, 588 k-points): 13 to 18 s each on 4 vCPUs (AMD EPYC), summing to 3.7 min.", "r²SCAN single point, 68 runs: from 18 s (20 atoms, 112 k-points) to 66 s (40 atoms, 50 k-points) on 16 vCPUs, summing to 38 min.", "Together these used 11 vCPU-hours."]}}